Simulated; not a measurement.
{"formula": "KCo(SO4)2", "space_group": "P-1", "property": "refractive index and optical absorption", "method": {"name": "r²SCAN+U by independent particles, moved to HSE06's gap, without excitons, local fields, phonons or spin–orbit coupling", "program": "dft", "known_error": "We have no test on magnets, and in our tests on 54 other crystals with direct gaps over 1.2 eV, it missed the refractive index measured below the gap by 3% on average."}, "notes": ["In a magnet one shift for all transitions is crude, and those within an ion's own shell, which colour many such crystals, are missing.", "The onsets share the error of HSE06's gap. In our tests on 44 magnetic insulators of 3d metals, HSE06 missed the measured gap, mostly an edge of absorption, by 0.7 eV on average, and was usually too wide.", "The remaining notes are on the crystal's structure and ground state.", "In our tests on oxides, the gap in r²SCAN with a U missed measured ones by 0.5 eV on average, and was about as often too wide as too narrow.", "r²SCAN+U can choose the wrong magnetic order, or give one to a crystal that really has none.", "With a U, an order of the d orbitals can distort a crystal far more than it really does."], "structure": {"cell": {"a": 4.757, "b": 4.781, "c": 8.019, "alpha": 89.24, "beta": 88.94, "gamma": 60.63}, "sites": [["K", "1a", 0, 0, 0], ["Co", "1b", 0, 0, 0.5], ["S", "2i", 0.3308, 0.3392, 0.2885], ["O", "2i", 0.0559, 0.6457, 0.3484], ["O", "2i", 0.29, 0.0658, 0.3551], ["O", "2i", 0.3328, 0.3312, 0.1076], ["O", "2i", 0.3616, 0.6977, 0.6503]], "relaxed_in": "r²SCAN+U (U = 2.3 eV on Co)", "starting_structure": "a calculated one from the Alexandria database"}, "values": {"refractive_index_at_long_wavelengths": 1.79, "electronic_permittivity": 3.2, "refractive_index_at_589_nm": 1.92, "refractive_index_at_589_nm_by_polarisation": {"at 54° from a": 1.77, "at 44° from b": 1.87, "at 37° from a": 2.1}, "birefringence_at_long_wavelengths": 0.2, "birefringence_at_589_nm": 0.328, "abbe_number": null, "onset_of_direct_absorption_at_1_per_μm_eV": 2.74, "onset_above_band_gap_eV": 0.03, "onset_of_direct_absorption_at_10_per_μm_eV": 2.85, "direct_absorption_at_589_nm_per_μm": 0, "efficiency_of_an_ideal_solar_cell_0.5_μm_thick_by_direct_absorption_percent": 8.1}, "ground_state": {"method": "r²SCAN+U", "program": "dft", "energy_above_hull_meV_per_atom": 8, "magnetic_order": "antiferromagnetic", "kind_of_order_is_decided_in_this_method": false}, "notes_on_the_results": {"notes": ["Every transition is moved up by 1.29 eV, which makes the least direct gap 2.73 eV, as in HSE06. The band gap in HSE06 is 2.70 eV, and without phonons nothing is absorbed between the two.", "The transition across r²SCAN+U's least direct gap is weak: its Kane energy 2|p|²/m is 0.01 eV, as a mean over polarisations. No transition at that point up to 3.0 eV higher has a mean Kane energy of 1 eV.", "Some polarisation reaches 1 per μm at 2.73 eV, and at 2.82 eV all of them do, a spread of 0.09 eV. The first polarisation lies at 40° from c and the last at 39° from c, 78° apart.", "Up to 10 eV, the mean ε₂, smoothed by 0.1 eV, has 5 peaks, of which the lowest in energy and the most prominent are 4.0 at 3.3 eV, 1.3 at 4.2 eV, 1.0 at 5.2 eV and 0.71 at 7.0 eV.", "The mean index rises by 0.1946 from 656 to 486 nm, for an Abbe number of 4.7, which doesn't count, since the crystal absorbs at or near those wavelengths.", "Sunlight (AM1.5G) offers 4.0 mA/cm² above the band gap of 2.70 eV, of which a film 500 nm thick on a mirror, with no reflection at its front, absorbs 3.7. With only the radiative loss of a perfect absorber with that gap, a film's efficiency would be 8.1%.", "The remaining notes are on the crystal's structure and ground state.", "The crystal's relaxation began in space group P-3 with 12 atoms in the primitive cell, and didn't keep that symmetry."]}, "run_times": {"this_property": ["HSE06 single point with band energies (24 atoms, 45 k-points, bands at 10 k-points, spin-polarised): 2.5 min on 16 vCPUs (Intel Xeon).", "r²SCAN+U single point with independent-particle optics (24 atoms, 128 k-points, 166 bands, k·p interpolation between the k-points, spin-polarised): 74 s on 16 vCPUs (AMD EPYC).", "r²SCAN+U single point with independent-particle optics (24 atoms, 128 k-points, 1 k-point for the optics, 41 empty bands, spin-polarised): 63 s on 16 vCPUs (AMD EPYC).", "Together these used 77 vCPU-minutes."]}}